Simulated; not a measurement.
{"formula": "InSbSe2", "space_group": "R-3m", "property": "optical response and colour of a metal", "method": {"name": "r²SCAN+rVV10", "program": "dft", "known_error": "In our tests on 21 metals, its reflectance near 633 nm missed the measured one by 4 percentage points in the median, but by 19 to 28 in copper, TiN and AuAl₂, and in an earlier test by 38 in VN."}, "notes": ["The spectrum is that of independent particles, without local fields or spin–orbit coupling. The free electrons' damping isn't calculated, but taken as 0.1 eV. The transitions between bands are smeared by 0.1 eV, and their lifetimes, which would smooth peaks and dips, are left out.", "A reflectance is a flat surface's at normal incidence, and the colour is that of its mirror reflection in daylight. They and ε are means over polarisations. The film is free-standing and has that mean ε, and the sunlight is AM1.5G. The sphere is far smaller than the wavelength, and a value for a range is a mean over photon energy. The dip is the lowest clear local minimum from 390 to 750 nm, and its place is only rough."], "caution": "Some of these results are doubtful; see the notes after them.", "structure": {"cell": {"a": 4.182, "c": 21.112}, "sites": [["In", "3a", 0, 0, 0], ["Sb", "3b", 0, 0, 0.5], ["Se", "6c", 0, 0, 0.2445]], "relaxed_in": "r²SCAN+rVV10", "starting_structure": "a calculated one from the Alexandria database"}, "values": {"unscreened_plasma_energy_of_free_electrons_eV": null, "polarisation_of_plasmon_and_onset": "none, as they are those of the mean ε", "lowest_plasmon_eV": null, "interband_onset_eV": null, "reflectance_percent": {"450 nm": 62, "550 nm": 69, "633 nm": 72, "650 nm": 72}, "permittivity_at_633_nm": {"ε1": -17, "ε2": 38}, "dip_in_reflectance": {"wavelength_nm": 400, "reflectance_percent": 60}, "interband_ε2": {"0.5 eV": 40, "0.75 eV": 39, "1 eV": 41, "1.25 eV": 56, "1.5 eV": 55, "2 eV": 35, "3 eV": 15, "5 eV": 3.6}, "plasmonic_quality_−ε1/ε2_at_633_nm": 0.45, "colour_CIELAB": {"L*": 86, "a*": 1, "b*": 6, "C*": 6}, "sunlight_absorbed_by_an_opaque_piece_percent": 35, "daylight_through_a_10_nm_film_percent": 16, "width_of_hyperbolic_range_eV": 0.0, "absorption_of_a_small_sphere_in_water_um2_per_um3": {"400 to 700 nm": 12, "700 to 1350 nm": 2.2}, "mean_interband_ε2_from_800_to_2500_nm": 46}, "ground_state": {"method": "r²SCAN+rVV10", "program": "dft", "energy_above_hull_meV_per_atom": 162, "magnetic_order": "none"}, "notes_on_the_results": {"notes": ["In this method it is a semimetal, whose few free carriers depend on how the Fermi level is smeared. Their plasma energy comes out about 1.4 eV (1.4 across c and 1.2 along c), which is too rough to count as a value, and the plasmon gets none either.", "Up to 8 eV, the mean ε₂ of the transitions between bands has local peaks of 59 at 1.4 eV and 3.7 at 6.0 eV. It is already over 1 at 0.3 eV, the lowest energy that is looked at, so no onset is given.", "The absorption of a small sphere of it in water has no strong, clear peak between 0.5 and 5 eV, but rises to 144 μm² per μm³ by 5 eV. The sphere's plasmon needs ε₁ near −3.5 and a small ε₂.", "From 6.97 eV to 7.24 eV, ε₁ is negative for one polarisation and positive for another, and that is the widest of several such stretches. But to count as hyperbolic it has to be larger in size than ε₂ in both, and no such range is 0.05 eV wide. Within that stretch it comes nearest at 7.08 eV, where ε is 0.27 + 2.8i across c and −0.72 + 3.8i along c."]}, "run_times": {"this_property": ["r²SCAN+rVV10 single point with independent-particle optics (4 atoms, 578 k-points, 30 empty bands): 39 min on 4 vCPUs (AMD EPYC)."]}}